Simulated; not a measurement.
{"formula": "GdMn2Ge2", "space_group": "I4/mmm", "property": "Mössbauer parameters", "of": {"nucleus": "155Gd"}, "method": {"name": "r²SCAN", "program": "dft", "known_error": "In our tests its isomer shifts missed 17 measured ones by 0.02 mm/s on average, of a range of 0.7."}, "notes": ["The parameters are for atoms at rest. Velocities are for the γ ray of 86.5 keV. The coupling is eQVzz, for the ground level's tabulated quadrupole moment Q of +1270 mb (Stone, IAEA, INDC(NDS)-0833, 2021).", "The isomer shift is against a source in SmPd₃, from the density at the nucleus by a straight line that is fitted to the measured shifts of 17 sites. Thirteen of those sites are in closely related silicides, and none is in an oxide. In our tests on three metals, Vzz was 0.4 to 1.6 times the measured one.", "Spin–orbit coupling is left out, which can move the gradients at and beside Gd. In our tests it moved some heavy elements' by next to nothing, and Bi's in Bi₂Se₃ by over half.", "The gradients are those of the magnetic state, whose order, uneven filling of the orbitals or slight distortion can give a site a gradient or an asymmetry that the structure's symmetry forbids.", "Where the asymmetry is near 1, the signs and Vzz's axis say little.", "The remaining notes are on the crystal's structure and ground state.", "r²SCAN can give a metal moments that are too large, or that the real one lacks, and can choose the wrong order.", "r²SCAN's large moments on Mn made several metals' volumes over 5% too large in our tests."], "caution": "The crystal's structure or ground state is in some doubt; see the notes after the results.", "values": {"sites": {"Gd": {"isomer_shift_mm_per_s": 0.61, "quadrupole_coupling_mm_per_s": -1.08, "Vzz_1e21_V_per_m2": -2.45, "asymmetry": 0.88, "Vzz_axis": "along c"}}}, "structure": {"cell": {"a": 4.073, "c": 11.059}, "sites": [["Gd", "2a", 0, 0, 0], ["Mn", "4d", 0, 0.5, 0.25], ["Ge", "4e", 0, 0, 0.3839]], "relaxed_in": "r²SCAN", "starting_structure": "a calculated one from the Materials Project"}, "ground_state": {"method": "r²SCAN", "program": "dft", "energy_above_hull_meV_per_atom": 0, "magnetic_order": "antiferromagnetic", "kind_of_order_is_decided_in_this_method": false}, "notes_on_the_results": {"notes": ["No hyperfine field is given, since in our tests at Eu and Gd its contact part was 3 to 8 times the whole measured field.", "The remaining notes are on the crystal's structure and ground state.", "The magnetic order is undecided, since the lowest states are too close to rank with confidence.", "In its magnetic order, a distortion strains the crystal by up to 0.3%, which is averaged out in the structure that is given."]}, "run_times": {"this_property": ["r²SCAN single point with electric field gradients, 2 runs (10 atoms, spin-polarised): 64 s (968 k-points) and 2.5 min (2,244 k-points) on 16 vCPUs (AMD EPYC)."]}}